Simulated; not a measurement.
{"formula": "Er3Ni6Al2", "space_group": "Im-3m", "property": "plasma frequency and Fermi velocity", "method": {"name": "r²SCAN", "program": "Our DFT code and BoltzTraP2 26.3.1", "known_error": "In our tests on 28 metals, its plasma frequencies missed the measured ones by 13% in the median and were mostly too high, most of all in the magnets Fe and FeSn, at 1.7 and 2.6 times the measured."}, "notes": ["BoltzTraP2 interpolated the bands from 413 irreducible k-points. The sums over the Fermi surface are at 300 K, without spin–orbit coupling. The plasma frequency is Drude's, unscreened. All electrons are taken to have one mean free path λ, which isn't calculated. Correlations that make electrons heavier are left out.", "The remaining notes are on the crystal's structure and ground state.", "Er is calculated as trivalent, with its 4f electrons held in the core, so their moment and levels are left out. Its PAW file is pslibrary's, regenerated with an added f projector that was set by agreement with VASP."], "structure": {"cell": {"a": 8.799}, "sites": [["Er", "12e", 0.2942, 0, 0], ["Ni", "24h", 0, 0.3344, 0.3344], ["Al", "8c", 0.25, 0.25, 0.25]], "relaxed_in": "r²SCAN", "starting_structure": "a calculated one from the Materials Project"}, "values": {"plasma_frequency_eV": 2.31, "rms_fermi_velocity_1e5_m_per_s": 2.52, "resistivity_times_mean_free_path_1e-16_ohm_m2": 26.8}, "ground_state": {"method": "r²SCAN", "program": "our DFT code", "energy_above_hull_meV_per_atom": 0, "magnetic_order_without_4f_moments": "none"}, "notes_on_the_results": {"notes": ["On their own k-mesh, these sums have 0.49 states per eV and atom at the Fermi level."]}, "run_times": {"this_property": ["Our DFT code, r²SCAN single point with band energies (22 atoms, 5×5×5 k-mesh, bands at 16 k-points): 21 s on 4 vCPUs (AMD EPYC).", "Our DFT code, r²SCAN single point with band energies, 8 runs (22 atoms, 5×5×5 k-mesh): from 14 s (bands at 35 k-points) to 56 s (bands at 320 k-points) on 16 vCPUs (AMD EPYC), summing to 5.1 min.", "BoltzTraP2, band interpolation and Boltzmann transport, 5 runs (22 atoms, 11 bands): from 3 s (35 irreducible k-points) to 10 s (413 irreducible k-points) on 4 vCPUs (AMD EPYC), summing to 27 s.", "Together these used 84 vCPU-minutes."]}}